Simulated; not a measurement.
{"formula": "MnTeF2", "space_group": "R-3m", "property": "orbital make-up of the electronic states", "method": {"name": "r²SCAN+U+rVV10 (U = 1.7 eV on Mn), with Löwdin's projections of the states", "program": "our DFT code", "known_error": "In our tests on eleven compounds of Cr to Ni, VASP's U, which acts on other orbitals than our DFT code's, gave the d states 1 to 9 points more of the valence edge, in one made the lowest empty state another band's, and moved the d states' centre up by up to 0.4 eV and the anion's p down by up to 0.6 in the five where those were compared, while another choice of orbitals often changes a share by 10 to 60% of itself."}, "notes": ["Our DFT code projects the states on free atoms' orbitals, made orthogonal by Löwdin's method, and our own script averages over energy, so counts and shares are approximate.", "A shell's centre is the mean energy of the middle 80% of its filled states, over all its element's atoms, and its marks are the means around their 10% and 90% points. Its count includes its share of the bonds, so a formally empty shell has one too.", "What a shell has below the lowest energy that is counted, as in the 2s bands of N, O and F, is left out, so its count can be short.", "Energies are from the Fermi level, and states are counted down to −12 eV, or −17 for Te 5s. A shell may have gaps between its marks, so its centre is a mean and needn't be a level. Weight in a distant band can pull a mark far out, and the centre too.", "The U lowers the filled states of the shell that it acts on and raises the empty ones, so these figures depend on its size.", "Densities of states are of both spins, and are converged to about 5%, except beside narrow peaks and in dips. Those at the Fermi level are averaged over about 0.1 eV, so beside a steep edge they take in its tail.", "The rest of the states lies in shells that aren't named, such as most elements' outer s, or in no orbital, as between the atoms. Most metals' empty p shells aren't projected on, so their neighbours' counts and shares take in part of that weight.", "These states are calculated without spin–orbit coupling, which would split Te 5p.", "The remaining notes are on the crystal's structure and ground state.", "r²SCAN+U+rVV10 can choose the wrong magnetic order, or give one to a crystal that really has none."], "caution": "The crystal's structure or ground state is in some doubt; see the notes after the results.", "structure": {"cell": {"a": 3.231, "c": 27.246}, "sites": [["Mn", "3a", 0, 0, 0], ["Te", "3b", 0, 0, 0.5], ["F", "6c", 0, 0, 0.3698]], "relaxed_in": "r²SCAN+U+rVV10 (U = 1.7 eV on Mn)", "starting_structure": "a calculated one from the Alexandria database"}, "values": {"filled_shells": {"Mn 3d": {"electrons_per_atom": 5.1, "centre_eV": -3.31, "lower_mark_eV": -6.8, "upper_mark_eV": -1.6}, "Te 5s": {"electrons_per_atom": 2.0, "centre_eV": -10.8, "lower_mark_eV": -12.7, "upper_mark_eV": -7.2}, "Te 5p": {"electrons_per_atom": 3.9, "centre_eV": -2.19, "lower_mark_eV": -5.3, "upper_mark_eV": -0.3}, "F 2p": {"electrons_per_atom": 5.7, "centre_eV": -6.03, "lower_mark_eV": -7.2, "upper_mark_eV": -4.1}}, "states_at_the_fermi_level_per_eV_per_atom": 0.3, "mean_states_per_eV_per_atom_in_ranges_from_the_fermi_level": {"−1.5 to 0 eV": 0.39, "−0.3 to 0 eV": 0.4, "0 to 0.3 eV": 0.28, "0 to 1.5 eV": 0.16}, "shares_at_the_fermi_level_percent": {"Te 5p": 96, "Te 5s": 2, "F 2p": 1, "the rest": 2}, "states_at_the_fermi_level_per_eV_per_atom_of_its_element": {"Mn 3d": 0.003, "Te 5s": 0.019, "Te 5p": 1.16, "F 2p": 0.004}}, "ground_state": {"method": "r²SCAN+U+rVV10", "program": "our DFT code", "energy_above_hull_meV_per_atom": 252, "magnetic_order": "ferromagnetic", "kind_of_order_is_decided_in_this_method": false}, "notes_on_the_results": {"notes": ["Within 1.5 eV of the Fermi level the density of states, per eV and atom and averaged over about 0.1 eV, is highest (0.93) at −1.45 eV. It stays above half of that from −2.12 to −1.27 eV, which reaches beyond those 1.5 eV. Within 1.5 eV of the Fermi level it is lowest (0.11) at +0.60 eV.", "The remaining notes are on the crystal's structure and ground state.", "The magnetic order is undecided, since the lowest states are too close to rank with confidence.", "The electrons with a U may settle in several states, and this is the lowest that a search found in this cell.", "The crystal comes out as a metal with its U, which suits insulators: a U favours moments, and an order of charges or orbitals that would open a gap can be missed."]}, "run_times": {"this_property": ["Our DFT code, r²SCAN+U+rVV10 single point with density of states, 2 runs (4 atoms, 23×23×23 k-mesh for the density of states, spin-polarised): 51 s (13×13×13 k-mesh) and 75 s (19×19×19 k-mesh) on 16 vCPUs."]}}